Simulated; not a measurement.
{"formula": "RbTeF5", "space_group": "Pnma", "property": "band gap", "method": {"name": "HSE06, without phonons or spin–orbit coupling, but for the values that name the coupling", "program": "dft"}, "notes": ["HSE06's band edges were sought on its k-mesh, at points where the ground state's bands lie at or near their edges, and where its own levels pointed to a narrower gap. So a place that symmetry doesn't fix is usually taken from those bands, and is only rough.", "The change that spin–orbit coupling makes to the gap is from HSE06 made self-consistent with it.", "Coordinates of k are in the reciprocal axes of the conventional cell."], "values": {"band_gap_eV": 6.63, "gap_type": "indirect, but nearly direct", "valence_top_at": "near k = (0, 0.42, 0)", "conduction_bottom_at": "Γ", "least_direct_gap_eV": 6.65, "least_direct_gap_at": "Γ", "band_gap_with_spin_orbit_eV": 6.55, "least_direct_gap_with_spin_orbit_eV": 6.57}, "structure": {"cell": {"a": 13.887, "b": 6.28, "c": 11.398}, "sites": [["Rb", "4c", 0.095, 0.25, 0.008], ["Rb", "4c", 0.4023, 0.25, 0.8399], ["Te", "4c", 0.2422, 0.25, 0.5357], ["Te", "4c", 0.4215, 0.25, 0.215], ["F", "4c", 0.0533, 0.25, 0.3295], ["F", "4c", 0.379, 0.25, 0.5128], ["F", "8d", 0.0249, 0.5226, 0.8191], ["F", "8d", 0.0805, 0.535, 0.5882], ["F", "8d", 0.2172, 0.5338, 0.1524], ["F", "8d", 0.2433, 0.5228, 0.9148]], "relaxed_in": "r²SCAN", "starting_structure": "a measured one from the Crystallography Open Database"}, "ground_state": {"method": "r²SCAN", "program": "dft", "energy_above_hull_meV_per_atom": 0, "band_gap_eV": 5.69, "band_gap_with_spin_orbit_eV": 5.61, "magnetic_order": "none"}, "notes_on_the_results": {"on_the_method": {"known_error": "In our tests on 19 halides to which it gave over 6 eV, HSE06 was 2 eV narrower than the measured gap on average."}}, "run_times": {"this_property": ["HSE06 single point with band energies, 2 runs (56 atoms): 19 s (4 k-points, bands at 1 k-point) and 34 s (8 k-points, bands at 5 k-points) on 32 vCPUs (AMD EPYC).", "HSE06+SOC single point with band energies (56 atoms, 4 k-points, bands at 1 k-point): 1.8 min on 32 vCPUs (AMD EPYC).", "Together these used 84 vCPU-minutes."]}}